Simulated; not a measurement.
{"formula": "Co6RhPt", "space_group": "P-6m2", "property": "optical response and colour of a metal", "method": {"name": "r²SCAN", "program": "dft", "known_error": "In our tests on 21 metals, its reflectance near 633 nm missed the measured one by 4 percentage points in the median, but by 19 to 28 in copper, TiN and AuAl₂, and in an earlier test by 38 in VN."}, "notes": ["The spectrum is that of independent particles, without local fields or spin–orbit coupling. The free electrons' damping isn't calculated, but taken as 0.1 eV. The transitions between bands are smeared by 0.1 eV, and their lifetimes, which would smooth peaks and dips, are left out.", "A reflectance is a flat surface's at normal incidence, and the colour is that of its mirror reflection in daylight. They and ε are means over polarisations. The film is free-standing and has that mean ε, and the sunlight is AM1.5G. The sphere is far smaller than the wavelength, and a value for a range is a mean over photon energy.", "These are the figures of the magnetic order that is given, and can change much with that order. The plasma energy and colour can be far off if the moments are false.", "The lowest plasmon is taken as the first energy at which ε₁ rises through zero with an ε₂ under 2, or under 5 if that zero is sharp.", "The remaining notes are on the crystal's structure and ground state.", "r²SCAN puts the magnetic metals Cr, Fe and Co too low in energy beside many of their compounds, so one that has been made can seem unstable, most of all where that element is among its competing phases.", "The magnetic orders were compared without spin–orbit coupling, which is strong on Rh, and can change which is lowest.", "r²SCAN can give a metal moments that are too large, or that the real one lacks, and can choose the wrong order."], "values": {"unscreened_plasma_energy_of_free_electrons_eV": 5.6, "least_unscreened_plasma_energy_over_polarisations_eV": 5.46, "polarisation_of_plasmon_and_onset": "none, as they are those of the mean ε", "lowest_plasmon_eV": null, "interband_onset_eV": null, "reflectance_percent": {"450 nm": 70, "550 nm": 70, "633 nm": 70, "650 nm": 69}, "permittivity_at_633_nm": {"ε1": -12, "ε2": 42}, "interband_ε2": {"0.5 eV": 62, "0.75 eV": 30, "1 eV": 26, "1.25 eV": 35, "1.5 eV": 51, "2 eV": 41, "3 eV": 14, "5 eV": 6.2}, "plasmonic_quality_−ε1/ε2_at_633_nm": 0.28, "colour_CIELAB": {"L*": 87, "a*": 0, "b*": 1, "C*": 1}, "sunlight_absorbed_by_an_opaque_piece_percent": 31, "daylight_through_a_10_nm_film_percent": 11, "width_of_hyperbolic_range_eV": 0.0, "absorption_of_a_small_sphere_in_water_um2_per_um3": {"400 to 700 nm": 9.5, "700 to 1350 nm": 3.2}, "mean_interband_ε2_from_800_to_2500_nm": 36}, "structure": {"cell": {"a": 5.166, "c": 4.09}, "sites": [["Co", "3j", 0.5085, 0.4915, 0], ["Co", "3k", 0.8261, 0.1739, 0.5], ["Rh", "1a", 0, 0, 0], ["Pt", "1d", "1/3", "2/3", 0.5]], "relaxed_in": "r²SCAN", "starting_structure": "a calculated one from the Alexandria database"}, "ground_state": {"method": "r²SCAN", "program": "dft", "energy_above_hull_meV_per_atom": 17, "magnetic_order": "ferromagnetic"}, "notes_on_the_results": {"notes": ["The free electrons' plasma energy is 5.60 eV (5.5 across c and 5.9 along c). The mean ε₁ first rises through zero at 1.06 eV, but with an ε₂ of 29 that is too damped to count as a plasmon. The mean ε has no plasmon up to 24 eV.", "Up to 8 eV, the mean ε₂ of the transitions between bands has a local peak of 52 at 1.6 eV. It is already over 1 at 0.3 eV, the lowest energy that is looked at, so no onset is given.", "The absorption of a small sphere of it in water has no strong, clear peak between 0.5 and 5 eV, but rises to 85 μm² per μm³ by 5 eV. The sphere's plasmon needs ε₁ near −3.5 and a small ε₂.", "From 1.00 eV to 1.24 eV, ε₁ is negative for one polarisation and positive for another, and that is the widest of several such stretches. But to count as hyperbolic it has to be larger in size than ε₂ in both, and no such range is 0.05 eV wide. Within that stretch it comes nearest at 1.09 eV, where ε is 9.8 + 28i across c and −11 + 33i along c."]}, "run_times": {"this_property": ["r²SCAN single point with independent-particle optics (8 atoms, 1,200 k-points, 149 bands, k·p interpolation between the k-points, spin-polarised): 5.5 min on 4 vCPUs (AMD EPYC)."]}}